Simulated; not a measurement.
{"formula": "Al8SbAs7", "space_group": "F-43m", "property": "a dopant's or impurity's charge states, levels and formation energy", "of": {"defect": "interstitial Ta"}, "series": ["Guests between the atoms in Al8SbAs7 (F-43m)", "Ta between the atoms in different crystals"], "results": {"r²SCAN": {"method": {"name": "r²SCAN supercell at one k-point, searched from several starting structures in PBEsol, corrected for its size, and set against HSE06's band edges, with the energies of the states that are stable or nearly so from a larger supercell of 128 atoms at four k-points", "program": "VASP 6.6.1 for the supercells and the alignment of the band edges, and our DFT code for the host's permittivities, gap in HSE06 and competing phases, with our own scripts for the search, the relaxations and the size correction", "known_error": "As it's run here, against 10 measured levels of interstitials (all in Si or Ge), this method was 0.08 eV off on average, or 7% of the gap (18% at worst), where guessing mid-gap is 27% off. Any that it didn't find in the gap (2) count as at its edge. That passed our mark. As it's run here, against 33 measured levels of 4d and 5d metals on a site (21 in Si or Ge), this method was 0.18 eV off on average, or 14% of the gap (35% at worst), and mostly too high, where guessing mid-gap is 26% off. Any that it didn't find in the gap (5) count as at its edge. That passed our mark. The tests of the method as it's run here weren't blind: the calculation, and our rules for which values count, were refined after results on those cases had been seen, though nothing was fitted to them. Formation energies were checked only for 8 interstitial 3d metals in Si, and were 0.43 eV (16%) from measured ones on average, and mostly too low.", "formation_energies": "They are VASP's, all lowered by 0.04 eV, which is our DFT code's difference from it on single points at a charge of +2, each with its own elements. That is because VASP's PAW files here are lighter."}, "values": {"host_band_gap_in_HSE06_eV": 1.65, "stable_charges": [2, 1, 0], "transition_levels": [{"charges": "+2/+1", "above_valence_band_eV": 0.9, "below_conduction_band_eV": 0.76}, {"charges": "+1/0", "above_valence_band_eV": 1.37, "below_conduction_band_eV": 0.28}], "formation_energy_with_fermi_level_at_valence_band_top_eV": {"+4": 2.76, "+3": 2.15, "+2": 1.98, "+1": 2.88, "0": 4.25, "-1": 6.21}, "formation_energy_with_fermi_level_in_mid_gap_eV": 3.64, "growth_for_these_energies": {"favours_the_defect": "most", "chemical_potentials_from_elements_at_0_K_eV": {"Ta": -0.38}, "in_equilibrium_with": ["the phases into which the crystal would decompose, in its place", "solid TaAl₃ from the Materials Project", "solid AlAs from the Materials Project", "solid TaAs from the Materials Project"]}, "unpaired_electrons": {"+2": 3, "+1": 2, "0": 1}, "capture_of_a_carrier": {"check_of_the_relaxation_energy": {"method": "r²SCAN in VASP, on its own structures, corrected for each cell's size", "in_the_first_supercell_at_one_k_point_eV": 0.16, "in_128_atoms_with_four_k_points_eV": 0.17}, "charge_before": 1, "captures": "hole", "zero_phonon_line_eV": 0.9, "relaxation_energy_eV": 0.16, "mean_phonon_energy_meV": 38, "huang_rhys_factor": 4.4, "classical_barrier_to_nonradiative_capture_eV": 0.82, "emission_peak_if_radiative_eV": 0.73, "emission_width_at_300_K_eV": 0.23}}, "bader_charges": {"method": "Bader's partition of r²SCAN's density in our DFT code, on VASP's structures and spins, in units of e. They are usually much smaller than formal charges.", "by_the_cell's_charge": {"+2": {"guest": 0.61, "nearest_neighbours": [{"element": "Al", "count": 4, "mean_charge": 2.03, "in_the_perfect_crystal": 2.08}, {"element": "Sb", "count": 1, "mean_charge": -1.8, "in_the_perfect_crystal": -1.97}, {"element": "As", "count": 5, "mean_charge": -1.97, "in_the_perfect_crystal": -2.09}]}, "+1": {"guest": 0.23, "nearest_neighbours": [{"element": "Al", "count": 4, "mean_charge": 2.03, "in_the_perfect_crystal": 2.08}, {"element": "Sb", "count": 1, "mean_charge": -1.81, "in_the_perfect_crystal": -1.97}, {"element": "As", "count": 5, "mean_charge": -2.0, "in_the_perfect_crystal": -2.09}]}, "0": {"guest": -0.04, "nearest_neighbours": [{"element": "Al", "count": 4, "mean_charge": 2.02, "in_the_perfect_crystal": 2.08}, {"element": "Sb", "count": 1, "mean_charge": -1.84, "in_the_perfect_crystal": -1.97}, {"element": "As", "count": 5, "mean_charge": -2.02, "in_the_perfect_crystal": -2.09}]}}}, "second_code": {"method": "Our DFT code repeated the stable states in r²SCAN as single points on VASP's structures and spins, with its own PAW files and its own energies of the elements. It then searched each for a lower electronic state, with the spin free and the atoms held. The structures, the band edges, any change in a larger supercell and any hydrogen-like estimate are taken from the first calculation, so those aren't checked.", "levels_above_valence_band": {"(+2/+1)": {"VASP_eV": 0.9, "dft_eV": 0.91, "difference_as_percent_of_the_gap": 1.0}, "(+1/0)": {"VASP_eV": 1.37, "dft_eV": 1.38, "difference_as_percent_of_the_gap": 0.6}}, "formation_energy_from_the_elements_in_mid_gap": {"VASP_eV": 3.3, "dft_eV": 3.25, "difference_as_percent": -1.3}, "search_by_charge": {"+2": "It found no state more than 0.05 eV lower.", "+1": "It found no state more than 0.05 eV lower.", "0": "It found no state more than 0.05 eV lower."}}}, "HSE06": {"method": {"name": "HSE06 supercell at one k-point, with the atoms relaxed from where r²SCAN left them after a search in PBEsol, and corrected for its size, with r²SCAN's changes of energy in a larger supercell of 128 atoms at four k-points", "program": "Our DFT code, after the semilocal runs in VASP 6.6.1, with our own scripts for the search, the relaxations and the size correction", "known_error": "As it's run here, against 9 measured levels of interstitials (all in Si or Ge), this method was 0.13 eV off on average, or 12% of the gap (28% at worst), where guessing mid-gap is 26% off. Any that it didn't find in the gap (2) count as at its edge. That missed our pass mark, since it lacked over a fifth of the levels. It gave no value for 1 more. As it's run here, against 33 measured levels of 4d and 5d metals on a site (21 in Si or Ge), this method was 0.12 eV off on average, or 10% of the gap (32% at worst), and mostly too high, where guessing mid-gap is 26% off. Any that it didn't find in the gap (6) count as at its edge. That passed our mark. The tests of the method as it's run here weren't blind: the calculation, and our rules for which values count, were refined after results on those cases had been seen, though nothing was fitted to them."}, "values": {"host_band_gap_eV": 1.66, "stable_charges": [2, 1, 0], "transition_levels": [{"charges": "+2/+1", "above_valence_band_eV": 0.89, "below_conduction_band_eV": 0.77}, {"charges": "+1/0", "above_valence_band_eV": 1.36, "below_conduction_band_eV": 0.3}], "capture_of_a_carrier": {"check_of_the_relaxation_energy": {"method": "r²SCAN in VASP, on its own structures, corrected for each cell's size", "in_the_first_supercell_at_one_k_point_eV": 0.16, "in_128_atoms_with_four_k_points_eV": 0.17}, "charge_before": 1, "captures": "hole", "zero_phonon_line_eV": 0.89, "relaxation_energy_eV": 0.15, "mean_phonon_energy_meV": 40, "huang_rhys_factor": 3.8, "classical_barrier_to_nonradiative_capture_eV": 0.9, "emission_peak_if_radiative_eV": 0.74, "emission_width_at_300_K_eV": 0.23}}}, "DD-RSH-CAM": {"method": {"name": "DD-RSH-CAM supercell at one k-point, with the atoms relaxed from where r²SCAN left them after a search in PBEsol, and corrected for its size, with r²SCAN's changes of energy in a larger supercell of 128 atoms at four k-points", "program": "Our DFT code, after the semilocal runs in VASP 6.6.1, with our own scripts for the search, the relaxations and the size correction", "known_error": "As it's run here, against 9 measured levels of interstitials (all in Si or Ge), this method was 0.23 eV off on average, or 20% of the gap (54% at worst), and mostly too high, where guessing mid-gap is 26% off. Any that it didn't find in the gap (2) count as at its edge. That missed our pass mark, since it lacked over a fifth of the levels. It gave no value for 1 more. As it's run here, against 31 measured levels of 4d and 5d metals on a site (21 in Si or Ge), this method was 0.17 eV off on average, or 13% of the gap (32% at worst), and mostly too high, where guessing mid-gap is 25% off. Any that it didn't find in the gap (6) count as at its edge. That passed our mark. It gave no value for 2 more. The tests of the method as it's run here weren't blind: the calculation, and our rules for which values count, were refined after results on those cases had been seen, though nothing was fitted to them."}, "values": {"host_band_gap_eV": 1.78, "stable_charges": [2, 1, 0], "transition_levels": [{"charges": "+2/+1", "above_valence_band_eV": 0.96, "below_conduction_band_eV": 0.83}, {"charges": "+1/0", "above_valence_band_eV": 1.41, "below_conduction_band_eV": 0.38}], "capture_of_a_carrier": {"check_of_the_relaxation_energy": {"method": "r²SCAN in VASP, on its own structures, corrected for each cell's size", "in_the_first_supercell_at_one_k_point_eV": 0.16, "in_128_atoms_with_four_k_points_eV": 0.17}, "charge_before": 1, "captures": "hole", "zero_phonon_line_eV": 0.96, "relaxation_energy_eV": 0.15, "mean_phonon_energy_meV": 40, "huang_rhys_factor": 3.7, "classical_barrier_to_nonradiative_capture_eV": 1.11, "emission_peak_if_radiative_eV": 0.81, "emission_width_at_300_K_eV": 0.22}}}}, "agreement": "The functionals r²SCAN, HSE06 and DD-RSH-CAM agree that this defect can turn positive (a donor level), and that it is stable at a charge of +2, +1 and 0. A level counts here however deep it is, and needn't dope the crystal. Of the levels that can be compared, (+1/0) differs most: r²SCAN, HSE06 and DD-RSH-CAM put it 83%, 82% and 79% of the way up their gaps, and differ by 4% of the gap. These results aren't independent: the hybrids start from r²SCAN's structures and spins, or from each other's, and try no other charge, and r²SCAN takes HSE06's band edges.", "formation_energy_from_the_elements_in_mid_gap": {"about": "The guest comes from its element at 0 K, and any atom that it replaces returns to its own, so no compound limits their chemical potentials. The Fermi level is in the middle of HSE06's gap, and each method has its own lowest charge there. The elements have r²SCAN's structures and magnetic orders in each method, but for weak moments and moves worth under 0.05 eV, and any change that r²SCAN found in a larger supercell is added in each. Unless it's noted otherwise, the r²SCAN and rev-vdW-DF2 values are VASP's, shifted by our DFT code's difference from it on single points in r²SCAN. The HSE06 value comes from the same code and supercells as its levels, with no dispersion forces. The rev-vdW-DF2 value comes from single points in VASP on r²SCAN's structures and spins, at each charge within 0.5 eV of the lowest in r²SCAN. HSE06's and rev-vdW-DF2's formation energies haven't been checked against measurements. The charge in mid-gap is +2 in r²SCAN, +2 in HSE06, +1 in rev-vdW-DF2. HSE06's value rests on elemental Ta, and a hybrid is poorly suited to a metal with partly filled d bands.", "r²SCAN": {"program": "VASP, shifted towards our DFT code", "charge": 2, "energy_eV": 3.25}, "HSE06": {"program": "our DFT code", "charge": 2, "energy_eV": 3.21, "by_charge_with_fermi_level_at_valence_band_top_eV": {"+2": 1.55, "+1": 2.44, "0": 3.8}}, "rev-vdW-DF2": {"program": "VASP, shifted towards our DFT code", "charge": 1, "energy_eV": 3.48}, "agreement": {"on_the_sign": "they agree", "spread_eV": 0.27, "spread_as_percent_of_the_mean_size": 8}}, "explaining_quantities": {"about": "These are for the first supercell, and the charges that came out stable, except those whose energy is only an estimate. Each functional relaxes from the last one's structure, and stops once it's predicted to gain under 8 meV more (16 in r²SCAN, after its first step), so distances may be a few hundredths of an Å off its own minimum, or still the last one's. One k-point can split bonds that should be equal, by as much as 6% for a soft centre in a narrow gap, and so a splitting of that size doesn't show a real distortion. A guest's move off its site may be false too. Orbitals are Kohn–Sham ones at the supercell's one k-point, which misses the band edges, and count from that functional's own valence-band top with no correction for the cell's charge, so they aren't transition levels. The nearest atoms needn't all be bonded.", "host_band_edges_on_r²SCAN's_structure_with_the_mean_potentials_aligned": {"r²SCAN": {"valence_band_top_eV": 0.0, "conduction_band_bottom_eV": 1.37}, "HSE06": {"valence_band_top_eV": -0.25, "conduction_band_bottom_eV": 1.4}}, "host_static_permittivity_in_r²SCAN_principal_values": [10.5, 10.5, 10.5], "r²SCAN": {"moments_and_shares": "within VASP's atomic spheres", "by_charge": {"+2": {"nearest_atoms_Å": {"Al": [2.69, 2.69, 2.69, 2.71], "As": [2.85, 2.84, 2.86, 2.86, 2.87], "Sb": [2.94]}, "largest_move_of_a_host_atom_Å": 0.21, "the_cell's_moment_μB": 3, "moment_on_the_guest_μB": 1.52, "highest_filled_orbital": {"eV": 0.09, "percent_on_the_guest": 60}, "lowest_empty_orbital": {"eV": 1.21, "percent_on_the_guest": 64}}, "+1": {"nearest_atoms_Å": {"Al": [2.62, 2.65, 2.65, 2.67], "As": [2.84, 2.87, 2.87, 2.89, 2.89], "Sb": [2.92]}, "largest_move_of_a_host_atom_Å": 0.18, "the_cell's_moment_μB": 2, "moment_on_the_guest_μB": 0.98, "highest_filled_orbital": {"eV": 0.88, "percent_on_the_guest": 65}, "lowest_empty_orbital": {"eV": 1.43, "percent_on_the_guest": 60}}, "0": {"nearest_atoms_Å": {"Al": [2.56, 2.58, 2.68, 2.69], "As": [2.86, 2.87, 2.88, 2.89, 2.93], "Sb": [2.9]}, "largest_move_of_a_host_atom_Å": 0.15, "the_cell's_moment_μB": 1, "moment_on_the_guest_μB": 0.49, "highest_filled_orbital": {"eV": 1.05, "percent_on_the_guest": 62}, "lowest_empty_orbital": {"eV": 1.69, "percent_on_the_guest": 56}}}}, "HSE06": {"moments_and_shares": "Hirshfeld's and Voronoi's, in our DFT code", "by_charge": {"+2": {"nearest_atoms_Å": {"Al": [2.7, 2.7, 2.71, 2.72], "As": [2.83, 2.83, 2.84, 2.84, 2.85], "Sb": [2.92]}, "largest_move_of_a_host_atom_Å": 0.23, "the_cell's_moment_μB": 3, "moment_on_the_guest_μB": 1.77, "highest_filled_orbital": {"eV": 0.06, "percent_on_the_guest": 37}, "lowest_empty_orbital": {"eV": 1.65, "percent_on_the_guest": 33}}, "+1": {"nearest_atoms_Å": {"Al": [2.63, 2.67, 2.67, 2.69], "As": [2.82, 2.86, 2.86, 2.87, 2.87], "Sb": [2.9]}, "largest_move_of_a_host_atom_Å": 0.2, "the_cell's_moment_μB": 2, "moment_on_the_guest_μB": 1.15, "highest_filled_orbital": {"eV": 0.91, "percent_on_the_guest": 40}, "lowest_empty_orbital": {"eV": 1.86, "percent_on_the_guest": 29}}, "0": {"nearest_atoms_Å": {"Al": [2.57, 2.59, 2.7, 2.7], "As": [2.86, 2.86, 2.87, 2.88, 2.9], "Sb": [2.89]}, "largest_move_of_a_host_atom_Å": 0.17, "the_cell's_moment_μB": 1, "moment_on_the_guest_μB": 0.59, "highest_filled_orbital": {"eV": 1.09, "percent_on_the_guest": 36}, "lowest_empty_orbital": {"eV": 2.08, "percent_on_the_guest": 21}}}}, "DD-RSH-CAM": {"moments_and_shares": "Hirshfeld's and Voronoi's, in our DFT code", "by_charge": {"+2": {"nearest_atoms_Å": {"Al": [2.7, 2.7, 2.71, 2.72], "As": [2.83, 2.83, 2.84, 2.84, 2.85], "Sb": [2.93]}, "largest_move_of_a_host_atom_Å": 0.23, "the_cell's_moment_μB": 3, "moment_on_the_guest_μB": 1.78, "highest_filled_orbital": {"eV": -0.02, "percent_on_the_guest": 34}, "lowest_empty_orbital": {"eV": 1.78, "percent_on_the_guest": 31}}, "+1": {"nearest_atoms_Å": {"Al": [2.63, 2.67, 2.67, 2.69], "As": [2.82, 2.86, 2.86, 2.87, 2.87], "Sb": [2.91]}, "largest_move_of_a_host_atom_Å": 0.2, "the_cell's_moment_μB": 2, "moment_on_the_guest_μB": 1.17, "highest_filled_orbital": {"eV": 0.89, "percent_on_the_guest": 39}, "lowest_empty_orbital": {"eV": 1.98, "percent_on_the_guest": 28}}, "0": {"nearest_atoms_Å": {"Al": [2.57, 2.59, 2.7, 2.7], "As": [2.86, 2.86, 2.87, 2.87, 2.9], "Sb": [2.89]}, "largest_move_of_a_host_atom_Å": 0.17, "the_cell's_moment_μB": 1, "moment_on_the_guest_μB": 0.6, "highest_filled_orbital": {"eV": 1.05, "percent_on_the_guest": 35}, "lowest_empty_orbital": {"eV": 2.19, "percent_on_the_guest": 20}}}}}, "structure": {"host": {"relaxed_in": "r²SCAN", "relaxed_by": "our DFT code", "cell": {"a": 11.485}, "sites": [["Al", "16e", 0.13, 0.13, 0.13], ["Al", "16e", 0.6246, 0.6246, 0.6246], ["Sb", "4a", 0, 0, 0], ["As", "4b", 0.5, 0.5, 0.5], ["As", "24g", 0.5005, 0.25, 0.25]], "starting_structure": "an ordered model of a disordered alloy, made by putting other elements into a structure from the Materials Project or the Crystallography Open Database and relaxing it with the learned potential PET-OMat"}, "defect_in_r²SCAN": {"supercell_vectors_Å": [[0.0, 11.485, 0.0], [-11.485, 0.0, 0.0], [0.0, 0.0, 11.485]], "the_16_nearest_atoms_from_the_guest_by_charge_Å": {"+2": [["Al", -1.55, 1.54, 1.57], ["Al", 1.54, -1.55, 1.57], ["Al", 1.58, 1.58, -1.5], ["Al", -1.59, -1.59, -1.5], ["As", 2.84, -0.02, -0.01], ["As", -0.02, 2.84, -0.01], ["As", 0.01, -2.86, -0.01], ["As", -2.86, 0.01, -0.01], ["As", 0.0, 0.0, 2.87], ["Sb", -0.01, -0.01, -2.94], ["Al", 1.51, 4.24, 1.38], ["Al", 4.24, 1.51, 1.38], ["Al", -4.25, -1.52, 1.38], ["Al", -1.52, -4.25, 1.38], ["Al", 1.45, 1.45, 4.29], ["Al", -1.46, -1.46, 4.3]], "+1": [["Al", 1.56, 1.56, -1.41], ["Al", 1.55, -1.54, 1.5], ["Al", -1.54, 1.55, 1.5], ["Al", -1.59, -1.59, -1.45], ["As", 0.0, 0.0, 2.84], ["As", -2.87, 0.01, -0.02], ["As", 0.01, -2.87, -0.02], ["As", 2.89, -0.03, -0.01], ["As", -0.03, 2.89, -0.01], ["Sb", -0.02, -0.02, -2.92], ["Al", 4.25, 1.51, 1.36], ["Al", 1.51, 4.25, 1.36], ["Al", -4.25, -1.52, 1.36], ["Al", -1.52, -4.25, 1.36], ["Al", 1.44, 1.44, 4.28], ["Al", -1.45, -1.45, 4.28]], "0": [["Al", 1.49, 1.48, -1.47], ["Al", 1.52, -1.47, 1.48], ["Al", -1.45, 1.61, 1.59], ["Al", -1.45, -1.59, -1.61], ["As", -0.03, -2.86, -0.05], ["As", -0.03, 0.05, 2.87], ["As", -0.04, -0.01, -2.88], ["As", -0.03, 2.89, 0.01], ["Sb", -2.9, 0.01, -0.01], ["As", 2.93, 0.01, -0.01], ["Al", 1.34, -4.23, -1.54], ["Al", 1.34, -1.52, -4.24], ["Al", 1.34, 1.54, 4.23], ["Al", 1.34, 4.25, 1.52], ["Al", 4.29, -1.44, -1.44], ["Al", 4.29, 1.45, 1.45]]}}}, "notes": {"on all the methods": ["Charges from +5 to −1 were calculated, in a supercell of 64 atoms whose images lie 11.5 Å apart. There, at one mean-value k-point, away from Γ, VASP relaxed 191 defect structures with PBEsol, and then, with r²SCAN, the best at each charge that the defect held. A relaxation stops, often at its first step in the second functional, once it is predicted to gain under 4 meV more in the first or 8 meV in the second (16 after its first step), and that gain is counted. One that runs out of steps may have up to 50 meV left. The size correction (after Kumagai and Oba) uses a static permittivity of 10.5. Of the structures in PBEsol, 120 began from random places, at charges of +3, +2, +1, 0 and −1. An earlier best structure at each such charge was also relaxed further in PBEsol, towards a tolerance of 0.2 meV. Where PBEsol left other forms near the best there, the lowest few were relaxed in r²SCAN too. Last, four in PBEsol began from the best structure of a nearby charge. That stage, with its finds carried to nearby charges, lowered the first supercell's own state by 0.13 eV at +3, 0.08 eV at 0 and 0.05 eV at −1.", "Only its likeliest places and some random ones were calculated, so a lower one may have been missed.", "A guest that takes a host atom's site, and leaves that atom between the others, can count as this defect too, but the search often misses such forms. The values aren't compared with those of the two as separate defects, which may cost less.", "Only the nearest neighbours are listed, so longer bonds may be left out.", "Every value leaves out spin–orbit coupling, which in r²SCAN narrows the host's gap by 0.13 eV (9%). It is strong in the 5d shell of Ta, so any level or spin that involves that shell is less sure.", "The host was relaxed with its symmetry kept. On a coarser k-mesh that both codes took, VASP's gap with the supercell's PAW files differs from our DFT code's in HSE06 by +0.020 eV (+1.2%), and in DD-RSH-CAM by +0.085 eV (+4.8%). The conduction-band bottom is set by our DFT code's gap, so depths below it from VASP's cells would change by as much against VASP's own.", "DD-RSH-CAM's share of exact exchange comes from the electronic permittivity in r²SCAN, and wasn't made self-consistent. Fitted to the screening in the random-phase approximation on r²SCAN's bands, its inverse range is 1.18 Å⁻¹.", "The search can still miss a lower structure. In 91 settled defects of a random sample, twelve further random starting structures at each charge that they held lowered the least energy at some Fermi level by over 0.1 eV in 11, in r²SCAN's first supercell. The median of those falls was 0.4 eV (17% of the gap), and the largest 1.9 eV. Counting unstable charges too, 27 of 424 states fell by over 0.1 eV. This record's search had one more round than was tested there, and how often that still misses a structure wasn't measured.", "At a charge of +3, 0 and −1, the search's last stage replaced its earlier state, for a gain of under 0.5 eV. That earlier state could still be the lower in a larger supercell or a hybrid.", "To scale any error here, 0.1 eV is 6% of this crystal's gap in HSE06. The tests and other runs of ours that the methods' notes cite mostly used earlier builds of the programs."], "on r²SCAN": ["Aligned by the mean electrostatic potential, HSE06's valence-band top lies 0.25 eV below r²SCAN's, and its conduction-band bottom 0.03 eV above r²SCAN's, whose gap is 1.37 eV with the supercell's settings. Unless it is said below, a deep level stays put while those edges move, so its depth changes by that edge's shift.", "With r²SCAN, VASP also relaxed the states that are stable or nearly so in a larger supercell, of 128 atoms whose images lie 16.2 Å apart, and corrected them likewise. That changed their energies by +0.11 eV at +3, +0.02 eV at +2, +0.03 eV at +1, +0.10 eV at 0 and +0.13 eV at −1. In that cell they and the perfect crystal were last relaxed with four k-points in place of one, which by itself changed their energies by up to 0.04 eV. The results include those changes, while the structures and the relaxation that follows a capture are the first cell's. Any other charge takes the change of the nearest one that was repeated. Counting from the valence-band top, the first cell alone gave (+2/+1) at 0.89 eV; (+1/0) at 1.30 eV.", "No negative state was found to be stable in the gap (though the crossing (0/−1) lies only 0.31 eV inside the conduction band).", "At a charge of +2, with three unpaired electrons and 84% of the atoms' spin on one Ta, it has 4 Al at 2.69 Å, 5 As at 2.85 Å and 1 Sb at 2.94 Å. At a charge of +1, with two unpaired electrons and 83% of the atoms' spin on one Ta, it has 4 Al at 2.62 to 2.67 Å, 5 As at 2.84 to 2.89 Å and 1 Sb at 2.92 Å. At a charge of 0, with one unpaired electron and 77% of the atoms' spin on one Ta, it has 4 Al at 2.56 to 2.69 Å, 5 As at 2.86 to 2.93 Å and 1 Sb at 2.90 Å.", "These energies put the crystal 20 meV per atom above its competing phases of other formulas, which is within the functional's error, so it is taken as level with them, which narrows the chemical potentials' range or fixes them. From its element at 0 K, whatever else that would form, it costs 0.38 eV less.", "At a charge of +1 the defect can capture a hole from the valence-band top, which frees 0.90 eV. The atoms then move, by 1.3 amu^½ Å in mass-weighted distance, and give 0.16 eV to phonons, so the emission peaks at 0.73 eV. Of that relaxation, 0.03 eV is the correction for the cell's size, mostly for the ions' polarisation beyond it. The motion and its forces are only those within the cell. By the forces that set off that motion, the phonons' mean energy is 38 meV, and so the Huang–Rhys factor is 4.4. That makes the band 0.19 eV wide at half its height in the cold, and 0.23 eV at 300 K. The two states' parabolas cross 0.82 eV up, which is the classical barrier to capture without light. Any error in HSE06's gap passes into these energies. Stiff modes rule the phonons' mean energy, so the Huang–Rhys factor is a lower bound. This isn't the light of a transition within Ta's own d or f shells, which wasn't calculated. In our tests of an earlier version of this method in GaN, emission peaks were 0.15 to 0.9 eV too low, or 4 to 26% of its gap.", "Where Ta has a partly filled d or f shell, its levels are less sure, since r²SCAN misplaces such a shell.", "With the Fermi level at the valence-band top, the formation energy is 3.13 eV at a charge of +5. By these runs that charge is never stable, and in a larger cell the defect may not keep it.", "The size correction reaches 2.8 eV in the first supercell, so the energy at a charge of +4 and +3 is less sure.", "The chemical potentials rest on energies at 0 K in r²SCAN, by our DFT code, of the elements, the host and any competing phases, each relaxed within its symmetry and searched for lower magnetic states in small cells. Those phases were picked from lists of known and predicted crystals by earlier calculations and learned potentials' estimates, so one may have been missed. Unmeasured cells that seem to be only the host with a little of the guest weren't counted."], "on HSE06": ["Our DFT code then relaxed the perfect cell and seven of the defect's structures in HSE06, on the same lattice. The perfect cell's atoms moved by up to 0.01 Å, which gained 0.00 eV, and the defect's structures were given the same moves beforehand. The valence-band top and the gap of 1.66 eV are HSE06's by our DFT code for the crystal's own cell, whose atoms were relaxed likewise, but on a k-mesh and with its symmetry kept. That widened the gap by 0.01 eV.", "At each structure's end our DFT code searched for a lower electronic state, with the net spin free. The atoms were held in that search, so it can miss a state that is lower only once they have moved. For the states that count it found none more than 0.03 eV lower.", "With r²SCAN, VASP also relaxed the states that are stable or nearly so in a larger supercell, of 128 atoms whose images lie 16.2 Å apart, and corrected them likewise. That changed their energies by +0.11 eV at +3, +0.02 eV at +2, +0.03 eV at +1, +0.10 eV at 0 and +0.13 eV at −1. In that cell they and the perfect crystal were last relaxed with four k-points in place of one, which by itself changed their energies by up to 0.04 eV. HSE06 wasn't run in that cell, and its energies at those charges are given the same changes. Any other charge takes the change of the nearest one that was repeated.", "As the Fermi level rises through the gap, the defect's charge goes from +2 to +1, then 0. (+2/+1) lies 0.89 eV above the valence-band top and 0.77 eV below the conduction-band bottom. (+1/0) lies 1.36 eV above the valence-band top and 0.30 eV below the conduction-band bottom. No negative state was found to be stable in the gap (though the crossing (0/−1) lies only 0.29 eV inside the conduction band).", "Counting from the valence-band top, the study from r²SCAN's energies, in HSE06's gap of 1.65 eV on r²SCAN's structure, has (+2/+1) at 0.90 eV; (+1/0) at 1.37 eV.", "At a charge of +2, with three unpaired electrons and 59% of the atoms' spin on one Ta, it has 4 Al at 2.71 Å, 5 As at 2.84 Å and 1 Sb at 2.92 Å. At a charge of +1, with two unpaired electrons and 57% of the atoms' spin on one Ta, it has 4 Al at 2.63 to 2.69 Å, 5 As at 2.82 to 2.87 Å and 1 Sb at 2.90 Å. At a charge of 0, with one unpaired electron and 57% of the atoms' spin on one Ta, it has 4 Al at 2.57 to 2.70 Å, 5 As at 2.86 to 2.90 Å and 1 Sb at 2.89 Å.", "The defect's own relaxation in HSE06 gained 0.02 eV at +5, 0.02 eV at +4, 0.03 eV at +3, 0.03 eV at +2, 0.03 eV at +1, 0.02 eV at 0 and 0.02 eV at −1.", "At a charge of +1 the defect can capture a hole from the valence-band top, which frees 0.89 eV. The atoms then move, by 1.3 amu^½ Å in mass-weighted distance, and give 0.15 eV to phonons, so the emission peaks at 0.74 eV. Of that relaxation, 0.03 eV is the correction for the cell's size, mostly for the ions' polarisation beyond it. The motion and its forces are only those within the cell. By the forces that set off that motion, the phonons' mean energy is 40 meV, and so the Huang–Rhys factor is 3.8. That makes the band 0.18 eV wide at half its height in the cold, and 0.23 eV at 300 K. The two states' parabolas cross 0.90 eV up, which is the classical barrier to capture without light. Any error in HSE06's gap passes into these energies. Stiff modes rule the phonons' mean energy, so the Huang–Rhys factor is a lower bound. This isn't the light of a transition within Ta's own d or f shells, which wasn't calculated. This hybrid's light, as it's calculated here, wasn't checked against measurement.", "Where Ta has a partly filled d or f shell, its levels are less sure, since its starting structures and spins come from semilocal functionals, and a hybrid too can misplace such a shell."], "on DD-RSH-CAM": ["Our DFT code then relaxed the perfect cell and seven of the defect's structures in DD-RSH-CAM, on the same lattice. The perfect cell's atoms moved by up to 0.01 Å, which gained 0.00 eV, and the defect's structures were given the same moves beforehand. The valence-band top and the gap of 1.78 eV are DD-RSH-CAM's by our DFT code for the crystal's own cell, whose atoms were relaxed likewise, but on a k-mesh and with its symmetry kept. That hardly changed the gap. DD-RSH-CAM's share of exact exchange falls from 100% at short range to 12% at long range, which is the inverse of the crystal's electronic permittivity, and is half way between at 0.4 Å.", "At each structure's end our DFT code searched for a lower electronic state, with the net spin free. The atoms were held in that search, so it can miss a state that is lower only once they have moved. For the states that count it found none more than 0.03 eV lower.", "With r²SCAN, VASP also relaxed the states that are stable or nearly so in a larger supercell, of 128 atoms whose images lie 16.2 Å apart, and corrected them likewise. That changed their energies by +0.11 eV at +3, +0.02 eV at +2, +0.03 eV at +1, +0.10 eV at 0 and +0.13 eV at −1. In that cell they and the perfect crystal were last relaxed with four k-points in place of one, which by itself changed their energies by up to 0.04 eV. DD-RSH-CAM wasn't run in that cell, and its energies at those charges are given the same changes. Any other charge takes the change of the nearest one that was repeated.", "As the Fermi level rises through the gap, the defect's charge goes from +2 to +1, then 0. (+2/+1) lies 0.96 eV above the valence-band top and 0.83 eV below the conduction-band bottom. (+1/0) lies 1.41 eV above the valence-band top and 0.38 eV below the conduction-band bottom. No negative state was found to be stable in the gap (though the crossing (0/−1) lies only 0.20 eV inside the conduction band).", "Counting from the valence-band top, the study from r²SCAN's energies, in HSE06's gap of 1.7 eV, has (+2/+1) at 0.90 eV; (+1/0) at 1.37 eV. That puts (+2/+1) 0.76 eV and (+1/0) 0.29 eV below HSE06's conduction-band bottom.", "At a charge of +2, with three unpaired electrons and 59% of the atoms' spin on one Ta, it has 4 Al at 2.71 Å, 5 As at 2.84 Å and 1 Sb at 2.93 Å. At a charge of +1, with two unpaired electrons and 58% of the atoms' spin on one Ta, it has 4 Al at 2.63 to 2.69 Å, 5 As at 2.82 to 2.87 Å and 1 Sb at 2.91 Å. At a charge of 0, with one unpaired electron and 58% of the atoms' spin on one Ta, it has 4 Al at 2.57 to 2.70 Å, 5 As at 2.86 to 2.90 Å and 1 Sb at 2.89 Å.", "The defect's own relaxation in DD-RSH-CAM gained 0.02 eV at +5, 0.02 eV at +4, 0.03 eV at +3, 0.03 eV at +2, 0.03 eV at +1, 0.03 eV at 0 and 0.02 eV at −1.", "At a charge of +1 the defect can capture a hole from the valence-band top, which frees 0.96 eV. The atoms then move, by 1.3 amu^½ Å in mass-weighted distance, and give 0.15 eV to phonons, so the emission peaks at 0.81 eV. Of that relaxation, 0.03 eV is the correction for the cell's size, mostly for the ions' polarisation beyond it. The motion and its forces are only those within the cell. By the forces that set off that motion, the phonons' mean energy is 40 meV, and so the Huang–Rhys factor is 3.7. That makes the band 0.18 eV wide at half its height in the cold, and 0.22 eV at 300 K. The two states' parabolas cross 1.1 eV up, which is the classical barrier to capture without light. Any error in DD-RSH-CAM's gap passes into these energies. Stiff modes rule the phonons' mean energy, so the Huang–Rhys factor is a lower bound. This isn't the light of a transition within Ta's own d or f shells, which wasn't calculated. This hybrid's light, as it's calculated here, wasn't checked against measurement.", "Where Ta has a partly filled d or f shell, its levels are less sure, since its starting structures and spins come from semilocal functionals, and a hybrid too can misplace such a shell."]}, "run_times": ["HSE06 single point, with a search for lower states, in our DFT code, 2 runs (64 to 65 atoms): 121 to 340 s each on 8 vCPUs (AMD EPYC, Intel Xeon).", "HSE06 relaxation, with a search for lower states, in our DFT code, 8 runs (64 to 65 atoms): 130 to 1,026 s each on 8 vCPUs (AMD EPYC, Intel Xeon).", "HSE06 band edges of the host in our DFT code (16 atoms): 17 s on 16 vCPUs (AMD EPYC).", "HSE06 relaxation of the host's own cell in our DFT code (16 atoms): 30 s on 8 vCPUs (AMD EPYC).", "HSE06 band edges of the host in our DFT code (16 atoms): 30 s on 8 vCPUs (AMD EPYC).", "DD-RSH-CAM single point, with a search for lower states, in our DFT code, 2 runs (64 to 65 atoms): 166 to 328 s each on 8 vCPUs (AMD EPYC, Intel Xeon).", "DD-RSH-CAM relaxation, with a search for lower states, in our DFT code, 8 runs (64 to 65 atoms): 114 to 2,013 s each on 8 vCPUs (AMD EPYC, Intel Xeon).", "DD-RSH-CAM band edges of the host in our DFT code (16 atoms): 21 s on 16 vCPUs (AMD EPYC).", "DD-RSH-CAM relaxation of the host's own cell in our DFT code (16 atoms): 45 s on 8 vCPUs (AMD EPYC).", "HSE06 single point of a reference in our DFT code (1 atoms): 13 s on 8 vCPUs (AMD EPYC).", "r²SCAN single point, with a search for lower states, in our DFT code, 4 runs (64 to 65 atoms): 60 to 185 s each on 8 vCPUs (Intel Xeon).", "r²SCAN single point of a reference in our DFT code (1 atoms): 4 s on 8 vCPUs (AMD EPYC)."]}